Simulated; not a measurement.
{"formula": "Mg4TiN4", "space_group": "P-1", "property": "point defect", "of": {"defect": "interstitial Mg"}, "method": {"name": "HSE06 supercell at one k-point, with the atoms held where r²SCAN left them after a search in PBEsol, and corrected for its size", "program": "VASP 6.6.1, with our DFT code for the band gap and the permittivities, and pydefect 0.10.1 for the correction"}, "notes": ["Charges from +2 to 0 were calculated, in a supercell of 72 atoms whose images lie 10.2 Å apart. There, at one mean-value k-point, away from Γ, VASP relaxed seven defect structures with PBEsol, and then, with r²SCAN, the best at each charge that the defect held. A relaxation stops, often at its first step in the second functional, once it is predicted to gain under 4 meV more in the first or 8 meV in the second, and that gain is counted. One that runs out of steps may have up to 50 meV left. The size correction (after Kumagai and Oba) uses a static permittivity of 11.7 to 13.0 by axis.", "Only its likeliest places were calculated, so a lower one may have been missed. Only the nearest neighbours are listed, so longer bonds may be left out.", "The remaining notes are on the crystal's structure and ground state.", "The gap in r²SCAN is typically 20 to 30% too narrow, by our tests."], "caution": "Some of these results are doubtful; see the notes after them.", "values": {"host_band_gap_eV": 2.78, "stable_charges": [2, 1, 0], "further_charges_may_be_stable": true, "transition_levels": [{"charges": "+2/+1", "above_valence_band_eV": 1.94, "below_conduction_band_eV": 0.85}, {"charges": "+1/0", "above_valence_band_eV": null, "below_conduction_band_eV": null}]}, "structure": {"cell": {"a": 5.424, "b": 5.443, "c": 8.218, "alpha": 70.68, "beta": 83.59, "gamma": 68.87}, "sites": [["Mg", "2i", 0.2267, 0.3235, 0.2957], ["Mg", "2i", 0.2366, 0.5549, 0.9259], ["Mg", "2i", 0.242, 0.9793, 0.0867], ["Mg", "2i", 0.2548, 0.7401, 0.5028], ["Ti", "2i", 0.2222, 0.1072, 0.7301], ["N", "2i", 0.0063, 0.9148, 0.696], ["N", "2i", 0.01, 0.309, 0.8792], ["N", "2i", 0.3404, 0.3196, 0.5267], ["N", "2i", 0.4929, 0.8088, 0.8915]], "relaxed_in": "r²SCAN", "starting_structure": "a calculated one from the Materials Project"}, "ground_state": {"method": "r²SCAN", "program": "our DFT code", "energy_above_hull_meV_per_atom": 34, "magnetic_order": "none"}, "notes_on_the_results": {"notes": ["VASP then ran HSE06 on three of the defect's structures and on the perfect cell, with the atoms held. Those are the states that were stable in r²SCAN or might become so, and the hybrid hasn't tested any other charge. The valence-band top is the perfect cell's highest level, moved by r²SCAN's step from its k-point to the true top, and the gap of 2.8 eV is HSE06's by our DFT code.", "A carrier is widely spread in the hybrid. In so small a cell its exchange with itself and the size correction then make its level too deep, so that isn't settled.", "As the Fermi level rises through the gap, the defect's charge goes from +2 to +1, then 0. (+2/+1) lies 1.94 eV above the valence-band top and 0.85 eV below the conduction-band bottom. (+1/0) isn't settled, and came out 2.58 eV above the valence-band top and 0.20 eV below the conduction-band bottom. No negative state was found to be stable in the gap.", "Counting from the valence-band top, the study from r²SCAN's energies, in the same gap, has (+2/+1) at 1.92 eV; (+1/0) at 2.65 eV.", "At a charge of +2, it has 4 N at 2.02 to 2.37 Å and 3 Mg at 2.30 to 2.43 Å. At a charge of +1, with one unpaired electron, it has 3 N at 2.02 to 2.25 Å and 2 Mg at 2.27 to 2.36 Å. At a charge of 0, it has 3 N at 2.02 to 2.30 Å and 2 Mg at 2.26 to 2.36 Å.", "At a charge of 0 a carrier has a wide orbital, which in so small a cell gains up to 0.15 eV too much by exchange with itself, so it may be bound that much less.", "No run was made at a negative charge, since the search stops where PBEsol shows no level of the defect's own for more electrons, so such a state isn't ruled out.", "HSE06 often makes so wide a gap too narrow, by a few tenths of an eV or, in the widest, by over 2 eV, so levels may lie further from one edge or both than is given, and one just inside the true gap may be missed."], "on_the_method": {"known_error": "This sort of defect wasn't checked systematically, but donors' levels deeper than 0.1 eV were 0.3 eV from measured ones on average, and anion vacancies' 0.5 eV."}}, "run_times": {"this_property": ["Our DFT code, r²SCAN single point (18 atoms, 60 k-points): 14 s on 4 vCPUs (Intel Xeon 6975P-C).", "Our DFT code, HSE06 single point with band energies (18 atoms, 60 k-points, bands at 1 k-point): 93 s on 16 vCPUs (Intel Xeon).", "Our DFT code, r²SCAN single point with band energies (18 atoms, 120 k-points, bands at 4 k-points): 26 s on 4 vCPUs (Intel Xeon Platinum 8488C).", "Our DFT code, r²SCAN DFPT Γ-point phonons, permittivity and Born charges with their ground state (18 atoms, 75 k-points, further k-points of its own for the field's response): 61 s on 16 vCPUs (AMD EPYC).", "pydefect, finite-size charge corrections, 9 runs: 2 to 4 s each on 4 vCPUs, summing to 26 s.", "Its runs, timed or not, include those on the perfect crystal, and the semilocal search for the defect's structures."]}}